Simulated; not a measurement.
{"formula": "Sn2S3", "space_group": "Pnma", "property": "lattice thermal conductivity", "of": {"temperature_K": 300}, "method": {"name": "the phonons' Boltzmann equation with three-phonon, four-phonon and isotope scattering, and wave-like tunnelling between branches, on forces from r²SCAN+rVV10", "program": "The DFT code, phono3py 4.13 and FourPhonon 1.3, with our own scripts for the force constants", "known_error": "In our test of r²SCAN+rVV10 near 300 K on 14 crystals of layers or chains, and none of molecules, it was typically a factor of 1.4 from the measured value, and mostly too high."}, "notes": ["The conductivity is a mean over directions, for the perfect lattice as it is at 0 K, whether or not that survives to this temperature.", "The force constants were fitted to the forces in 70 randomly displaced supercells, with Born charges found by perturbation theory with r²SCAN.", "Across weak bonds the value is the least sure: in three layered crystals, other random supercells moved it by 11 to 24%, and the ratio of the best direction to the worst by up to 37%.", "The strongest bonds set the cubic forces' share, which says little of a loosely held atom.", "The carriers' medians are weighted by the heat that each mode carries, and that of the free path needn't be the product of the other two. These medians follow whichever modes still carry the heat, so more scattering can raise them.", "The carriers' speed along a direction is only its part that way, and the figures that name no direction are of the mean.", "Branches are counted from the lowest at each wavevector.", "The phonons' mesh has 315 wavevectors, and a listed mode's share of the heat is that of all its equivalent wavevectors together. The modes nearest Γ also stand for the longer waves that the mesh misses, so their shares, and those of the lowest frequencies, depend on the mesh.", "Tunnelling between branches is in the conductivity, and is left out of the shares of the heat and of the medians. Tunnelling isn't calculated again for any figure in grains, with one isotope or without four-phonon scattering.", "The grains' walls are taken to scatter every phonon.", "Wavevectors q are in the reciprocal axes of the conventional cell.", "The values leave out spin–orbit coupling."], "caution": "The crystal's structure or ground state is in some doubt; see the notes after the results.", "values": {"conductivity_W_per_m_K": 2.2, "conductivity_by_axis_W_per_m_K": {"a": 0.99, "b": 4.7, "c": 0.78}, "isotopically_pure_conductivity_W_per_m_K": 2.2, "conductivity_in_100_nm_grains_W_per_m_K": 1.7, "lattice_thermal_diffusivity_mm2_per_s": 1.3, "isochoric_heat_capacity_MJ_per_m3_K": 1.61, "heat_carriers": {"median_free_path_nm": 14, "median_speed_km_per_s": 1.8, "median_lifetime_ps": 8.8, "percent_of_heat_capacity_that_carries_half_the_heat": 2.0}, "heat_carriers_along_the_best_direction": {"median_speed_km_per_s": 1.7, "median_lifetime_ps": 6.8, "percent_of_heat_capacity_that_carries_half_the_heat": 2.2}, "heat_carriers_along_the_worst_direction": {"median_speed_km_per_s": 1.3, "median_lifetime_ps": 18, "percent_of_heat_capacity_that_carries_half_the_heat": 0.17}, "frequency_below_which_heat_is_carried_cm-1": {"50%": 43, "90%": 116}, "percent_of_heat_by_frequency_cm-1": {"0 to 20": 19, "20 to 40": 29, "40 to 60": 13, "60 to 80": 13, "80 to 100": 12, "100 to 120": 5, "120 to 140": 3, "140 to 160": 2, "over 160": 5}, "percent_of_heat_by_branch": {"1": 15, "2": 15, "3": 12, "4": 3, "5": 7, "6": 4, "7 to 60": 44}, "modes_that_carry_the_most_heat": [{"branch": 3, "at": "q = (0, 1/15, 0)", "equivalent_wavevectors": 2, "frequency_cm-1": 27, "speed_km_per_s": 4.3, "lifetime_ps": 42, "percent_of_heat": 3.8}, {"branch": 3, "at": "q = (1/7, 1/15, 0)", "equivalent_wavevectors": 4, "frequency_cm-1": 33, "speed_km_per_s": 3.9, "lifetime_ps": 22, "percent_of_heat": 2.9}, {"branch": 1, "at": "q = (0, 1/15, 0)", "equivalent_wavevectors": 2, "frequency_cm-1": 12, "speed_km_per_s": 2.1, "lifetime_ps": 100, "percent_of_heat": 2.2}, {"branch": 5, "at": "q = (1/7, 1/15, 1/3)", "equivalent_wavevectors": 8, "frequency_cm-1": 38, "speed_km_per_s": 2.9, "lifetime_ps": 14, "percent_of_heat": 2.2}, {"branch": 5, "at": "q = (0, 1/15, 1/3)", "equivalent_wavevectors": 4, "frequency_cm-1": 34, "speed_km_per_s": 3.2, "lifetime_ps": 18, "percent_of_heat": 2.0}, {"branch": 3, "at": "q = (1/7, 0, 0)", "equivalent_wavevectors": 2, "frequency_cm-1": 14, "speed_km_per_s": 2.6, "lifetime_ps": 68, "percent_of_heat": 1.9}, {"branch": 1, "at": "q = (1/7, 1/15, 0)", "equivalent_wavevectors": 4, "frequency_cm-1": 13, "speed_km_per_s": 2.0, "lifetime_ps": 56, "percent_of_heat": 1.8}, {"branch": 1, "at": "q = (0, 0, 1/3)", "equivalent_wavevectors": 2, "frequency_cm-1": 15, "speed_km_per_s": 1.8, "lifetime_ps": 74, "percent_of_heat": 1.8}], "heat_capacity_weighted_anharmonic_linewidth_percent_of_frequency": 2.3, "cubic_forces_at_classical_thermal_displacements_percent_of_harmonic": 17, "four_phonon_percent_of_heat_carrying_phonons_scattering": 10, "tunnelling_percent_of_conductivity": 7}, "structure": {"cell": {"a": 8.974, "b": 3.758, "c": 14.084}, "sites": [["Sn", "4c", 0.0213, 0.25, 0.1682], ["Sn", "4c", 0.163, 0.25, 0.5517], ["S", "4c", 0.0199, 0.25, 0.3935], ["S", "4c", 0.1633, 0.25, 0.996], ["S", "4c", 0.2844, 0.25, 0.7122]], "relaxed_in": "r²SCAN+rVV10", "starting_structure": "a measured one from the Crystallography Open Database"}, "ground_state": {"method": "r²SCAN+rVV10", "program": "dft", "energy_above_hull_meV_per_atom": 0, "magnetic_order": "none"}, "notes_on_the_results": {"notes": ["The conductivity would be 14% higher without four-phonon scattering, and 6% lower in the relaxation-time approximation.", "Our own correction for the longest sound waves, which phono3py's mesh samples poorly, gives 10% of the conductivity.", "A separate calculation of its harmonic spectrum, by frozen waves, found no imaginary mode at its own wavevectors.", "The remaining notes are on the crystal's structure and ground state.", "At its size, the gap in r²SCAN+rVV10 is typically 20 to 40% too narrow, by our tests, and can be under half the real one."]}, "run_times": {"this_property": ["Drawing of randomly displaced supercells: 2 s on 4 vCPUs (AMD EPYC).", "r²SCAN+rVV10 single point, 74 runs: from 9 s (60 atoms, 5 k-points) to 51 s (100 atoms, 12 k-points) on 16 vCPUs, summing to 24 min.", "r²SCAN DFPT permittivity and Born charges with their ground state (20 atoms, 48 k-points, further k-points of its own for the field's response): 86 s on 16 vCPUs (AMD EPYC).", "phono3py and FourPhonon, phonon Boltzmann transport with three-phonon scattering and randomly sampled four-phonon processes, after a fit of force constants to given forces (20 atoms, 315 three-phonon q-points): 2.9 min on 16 vCPUs (Intel Xeon).", "Together these used 7.7 vCPU-hours."]}}